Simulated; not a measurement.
{"property": "core-level binding energies and their shifts (XPS)", "surface": "α-cristobalite SiO₂(101) with 4.9 single silanols per nm²", "species": "What this step leaves on the surface.", "step": "Co-reactant's ligand exchange, on α-cristobalite SiO₂(101) with 4.9 single silanols per nm²: first GaEt₃ binds at O–H and loses Et as C₂H₆; and in this step H₂O replaces the grafted group's Et with OH, releasing C₂H₆", "equation": "O–GaEt₂* + H₂O → O–GaEt(OH)* + C₂H₆", "notation": "A star marks what is bound to the surface. The atoms before a grafted atom count the surface's hydrogens that its ligands have taken, and it may be bonded to more. Et is ethyl.", "molecules": ["GaEt₃, triethylgallium (TEGa)", "H₂O, water", "C₂H₆, ethane"], "structure_from": "r²SCAN+rVV10 in our DFT code relaxed it, after a search with a learned potential. In that functional the step's energy is -1.19 eV, where a negative one is downhill. That doesn't show that the step occurs, and the product may have lower forms.", "series": ["Core levels after a step on several surfaces: first GaEt₃ binds at X–H and loses Et as C₂H₆; and in this step H₂O replaces the grafted group's Et with OH, releasing C₂H₆, changing the surface", "Core levels after a step on α-cristobalite SiO₂(101) with 4.9 single silanols per nm²: first MEt₃ binds at O–H and loses Et as C₂H₆; and in this step H₂O replaces the grafted group's Et with OH, releasing C₂H₆, changing the central atom M", "Core levels after a step on α-cristobalite SiO₂(101) with 4.9 single silanols per nm²: first GaL₃ binds at O–H and loses L as HL; and in this step H₂O replaces the grafted group's L with OH, releasing HL, changing the ligand L", "Core levels after a step on α-cristobalite SiO₂(101) with 4.9 single silanols per nm²: first GaEt₃ binds at O–H and loses Et as C₂H₆; and in this step HY replaces the grafted group's Et with Y, releasing C₂H₆, changing the molecule HY", "Core levels after a step on α-cristobalite SiO₂(101) with 4.9 single silanols per nm²: H₂O replaces one Et of grafted GaEt₃ after another, changing the number of ligands already replaced"], "slab": "The slab was cut from the bulk crystal, with two sheets of tetrahedra. Its lowest layers are held at the bulk's places, and their cut bonds are capped with H. Its top was annealed with the learned potential PET-MAD-S 1.6, and r²SCAN+rVV10 then chose among several forms. Here its cell has 65 O, 32 Si, 21 H, Ga and 2 C in all, on 1.63 nm², which makes 0.61 of the added species per nm².", "definition": "A binding energy is the energy that takes one electron out of that atom's core shell, with the other electrons relaxed and the nuclei held, as in the main line of an X-ray photoelectron spectrum (XPS). It counts from the clean face's vacuum level, with the substrate's own lines held where they are on the clean face, as spectra are aligned in practice. A measured spectrum counts from the sample's Fermi level, and so lies several eV lower, so it's the distances between the lines here, the substrate's included, that compare with one. A shift is this line less the other, so that a positive one is a higher binding energy. Its initial-state part is the change in the depth of the shell's Kohn–Sham level without a hole, and its final-state part is the rest, which is negative where the hole is better screened. Satellites, multiplets and vibrations are left out.", "method": "Plane-wave PAW DFT in VASP 6.6.1, in r²SCAN, HSE06 and PBEsol, all on that one structure, with a cutoff of 450 eV, real-space projectors, Gaussian smearing of 0.05 eV, the Γ point, and the Coulomb kernel cut off across the vacuum. The PAW files are O, Si_GW, H, Ga_d and C. Each energy is the difference of two self-consistent total energies, with and without the hole (ΔSCF). The hole is spherical and has no spin, and the rest of the core is frozen. The runs have no spin. The electron leaves the slab. Our own classical correction turns the thin slab, with a hole in every cell, into a thick solid with one hole. It treats the hole as a charge in a layered dielectric (after Komsa and Pasquarello, Phys. Rev. Lett. 110, 095505, 2013), whose permittivity is the slab's own answer to a field in r²SCAN. With a hole the bands' fillings are held, with few or no empty bands, so VASP's warnings of too few bands and of their order are expected. The energy is minimised until a step gains under 3 meV, or for at most 16 steps (twice, if those still gain over 30), in PBEsol from the ground state's orbitals, and then in each other functional from the last one's. That aims at the state which grows out of the ground state, though where the hole pulls an empty level down, electrons can drift into it. Charges are Bader's, from critic2, and count the hole's own. They're only a rough guide to a shift, since a hole makes its atom's basin swell, and the border between two atoms of one element moves easily. So a species' gain of Bader electrons overstates what the hole draws from the slab, most of all where its atom is bonded to the surface. A bond here is a distance within about 0.4 Å of the sum of two covalent radii.", "scale": "The calculation gives only differences, so each functional is made to match one measured line of each element, which no shift depends on: Ga 2p3/2 at 1116.4 eV from the Fermi level in gallium (as given by the X-Ray Data Booklet), with HSE06 made to match r²SCAN on GaMe3 gas instead; O 1s at 539.9 eV in H2O gas (as given by Ozaki et al., 2016); C 1s at 290.84 eV in CH4 gas (as given by Wang and Chong, 2025); Si 2p3/2 at 107.1 eV in SiH4 gas (our estimate from the 107.3 eV that Ozaki et al., 2016 give for Si 2p, which we take for the doublet's centre). ", "known_errors": "Our lab check was on OH, water and small molecules on oxides, half of them on TiO₂. r²SCAN missed 14 measured shifts between two lines of one element in one sample by 0.30 eV on average, or 11% of their mean size (HSE06 by 0.31 eV and PBEsol by 0.29 eV), and by 1.1 at most, and had the right sign in 14 of the 14 of 0.2 eV or more. It missed 4 distances between lines of unlike elements by 0.34 eV on average, or 0.16% (HSE06 by 0.26 eV and PBEsol by 0.53 eV), and by 0.5 at most. That met our own marks. It had no case like this one, with such a species on this sort of substrate, so these values' errors may be larger. The scale of Ga is set in a metallic crystal, and carries over to other materials less well. On such scales r²SCAN's binding energies of gases were off from measurements by -0.1 to +0.1 eV for Sn, -1.2 to -0.3 eV for Ti, -1.1 to -0.3 eV for Cr, +0.3 to +0.4 eV for Fe and +0.2 to +0.9 eV for Co (at most 0.3%), and no other element was tested. A distance between such a line and another element's has that error too, and shifts between like compounds should be surer. On the molecules by which we chose the PAW files, r²SCAN's shifts differed on average from those of all-electron PySCF, whose whole core relaxes, by 0.04 eV for Ga (2%; 4 molecules; 0.29 eV in the final-state part alone), 0.03 eV for O (2%; 8 molecules; 0.05 eV in the final-state part alone), 0.05 eV for C (1%; 10 molecules; 0.03 eV in the final-state part alone) and 0.18 eV for Si (7%; 6 molecules; 0.11 eV in the final-state part alone). In tests on a few insulators and semiconductors, a line moved by 0.03 eV on average and 0.16 at most with the holes twice as far apart, at the same coverage (21 holes, in PBEsol); by 0.03 eV on average and 0.10 at most with a thicker slab (9 holes, in PBEsol); by 0.01 eV on average and 0.08 at most with a finer k-mesh (15 holes, in PBEsol); by 0.03 eV on average and 0.13 at most with a cutoff of 600 eV and exact projectors (9 holes, in r²SCAN). Between our thin slabs of one compound, the distance of the substrate's own lines from each other varies by up to about 0.4 eV (0.7 in SrTiO₃). No shift of a surface species from a free molecule was checked against measurements, and such a one also has the error of the face's vacuum level. The lines are for this coverage, and include the field of the species in the other cells. In three PBEsol tests outside metals, a quarter of the coverage moved a line by 0.14 to 0.37 eV, or 14 to 27% of the species' change to the vacuum level. A line also depends on its structure: bonds 0.02 Å shorter moved one molecule's Hf 4f by 0.22 eV.", "substrate": {"about": "Its own lines are of a hole on one atom near the clean slab's middle, which is only 4 Å under its outermost atoms, moved by their initial-state shifts to the mean of that element's atoms there.", "binding_energy_eV": {"Si 2p3/2": {"r²SCAN": 108.64, "HSE06": 108.69, "PBEsol": 108.4}, "O 1s": {"r²SCAN": 537.97, "HSE06": 537.95, "PBEsol": 537.94}}, "electronic_permittivity_in_the_slab's_middle_in_r²SCAN": 2.2, "change_of_the_vacuum_level_from_the_clean_face's_in_r²SCAN_eV": -0.41}, "lines": [{"line": "Ga 2p3/2", "atom": "Ga1", "which_is": "Ga in C2H6GaO, bonded to O and C, and to 2 O of the surface", "atoms_like_it_with_itself": 1, "bond_lengths_ang": {"O": [1.82], "C": [1.95], "surface O": [1.81, 2.16]}, "height_over_the_clean_face's_outermost_heavy_atom_ang": 1.0, "binding_energy_eV": {"r²SCAN": 1123.51, "HSE06": 1123.59, "PBEsol": 1123.34}, "shifts": [{"from": "free GaEt3's Ga bonded to 3 C", "eV": {"r²SCAN": 0.75, "HSE06": 0.83, "PBEsol": 0.68}, "initial-state_part_in_r²SCAN_eV": 0.77, "final-state_part_in_r²SCAN_eV": -0.02}], "in_r²SCAN": {"bader_charge_without_and_with_the_hole_e": [1.67, 2.02], "species'_gain_of_bader_electrons_with_the_hole": 0.24, "correction_for_the_hole's_images_already_included_eV": 2.17}}, {"line": "O 1s", "atom": "O2", "which_is": "O in C2H6GaO, bonded to H and Ga", "atoms_like_it_with_itself": 1, "bond_lengths_ang": {"H": [0.96], "Ga": [1.82]}, "hydrogen_bonds": ["accepted from O, 1.64 Å from the H"], "height_over_the_clean_face's_outermost_heavy_atom_ang": 1.3, "binding_energy_eV": {"r²SCAN": 537.64, "HSE06": 537.61, "PBEsol": 537.68}, "shifts": [{"from": "the substrate's own line", "eV": {"r²SCAN": -0.34, "HSE06": -0.34, "PBEsol": -0.26}, "initial-state_part_in_r²SCAN_eV": -0.47, "final-state_part_in_r²SCAN_eV": 0.13}, {"from": "free H2O's O bonded to 2 H", "eV": {"r²SCAN": -2.26, "HSE06": -2.29, "PBEsol": -2.22}, "initial-state_part_in_r²SCAN_eV": 0.12, "final-state_part_in_r²SCAN_eV": -2.38}], "in_r²SCAN": {"bader_charge_without_and_with_the_hole_e": [-1.27, -0.75], "species'_gain_of_bader_electrons_with_the_hole": 0.15, "correction_for_the_hole's_images_already_included_eV": 2.2}}, {"line": "C 1s", "atom": "C3", "which_is": "C in C2H6GaO, bonded to 2 H, C and Ga", "atoms_like_it_with_itself": 1, "bond_lengths_ang": {"H": [1.09, 1.09], "C": [1.53], "Ga": [1.95]}, "height_over_the_clean_face's_outermost_heavy_atom_ang": 2.2, "binding_energy_eV": {"r²SCAN": 289.98, "HSE06": 290.02, "PBEsol": 290.08}, "shifts": [{"from": "free GaEt3's C bonded to 2 H, C and Ga", "eV": {"r²SCAN": 0.5, "HSE06": 0.5, "PBEsol": 0.48}, "initial-state_part_in_r²SCAN_eV": 0.99, "final-state_part_in_r²SCAN_eV": -0.49}], "in_r²SCAN": {"bader_charge_without_and_with_the_hole_e": [-0.34, -1.18], "species'_gain_of_bader_electrons_with_the_hole": 0.14, "correction_for_the_hole's_images_already_included_eV": 2.26}}, {"line": "C 1s", "atom": "C4", "which_is": "C in C2H6GaO, bonded to 3 H and C", "atoms_like_it_with_itself": 1, "bond_lengths_ang": {"H": [1.09, 1.09, 1.09], "C": [1.53]}, "height_over_the_clean_face's_outermost_heavy_atom_ang": 1.7, "binding_energy_eV": {"r²SCAN": 290.24, "HSE06": 290.25, "PBEsol": 290.23}, "shifts": [{"from": "free GaEt3's C bonded to 3 H and C", "eV": {"r²SCAN": -0.08, "HSE06": -0.08, "PBEsol": -0.11}, "initial-state_part_in_r²SCAN_eV": 0.51, "final-state_part_in_r²SCAN_eV": -0.59}], "in_r²SCAN": {"bader_charge_without_and_with_the_hole_e": [0.08, -1.08], "species'_gain_of_bader_electrons_with_the_hole": 0.09, "correction_for_the_hole's_images_already_included_eV": 2.24}}, {"line": "O 1s", "atom": "O5", "which_is": "surface O bonded to H and Si, and to Ga of the species", "atoms_like_it_with_itself": 1, "bond_lengths_ang": {"H": [0.97], "Si": [1.68], "species Ga": [2.16]}, "hydrogen_bonds": ["donated to O, 2.30 Å from the H"], "height_over_the_clean_face's_outermost_heavy_atom_ang": -0.1, "binding_energy_eV": {"r²SCAN": 539.49, "HSE06": 539.5, "PBEsol": 539.38}, "shifts": [{"from": "the substrate's own line", "eV": {"r²SCAN": 1.51, "HSE06": 1.55, "PBEsol": 1.43}, "initial-state_part_in_r²SCAN_eV": 1.37, "final-state_part_in_r²SCAN_eV": 0.14}], "in_r²SCAN": {"bader_charge_without_and_with_the_hole_e": [-1.46, null], "correction_for_the_hole's_images_already_included_eV": 2.04}}, {"line": "O 1s", "atom": "O6", "which_is": "surface O bonded to Si, and to Ga of the species", "atoms_like_it_with_itself": 1, "bond_lengths_ang": {"Si": [1.59], "species Ga": [1.81]}, "height_over_the_clean_face's_outermost_heavy_atom_ang": -0.3, "binding_energy_eV": {"r²SCAN": 536.63, "HSE06": 536.6, "PBEsol": 536.68}, "shifts": [{"from": "the substrate's own line", "eV": {"r²SCAN": -1.34, "HSE06": -1.36, "PBEsol": -1.26}, "initial-state_part_in_r²SCAN_eV": -0.98, "final-state_part_in_r²SCAN_eV": -0.36}], "in_r²SCAN": {"bader_charge_without_and_with_the_hole_e": [-1.49, -0.83], "correction_for_the_hole's_images_already_included_eV": 2.04}}], "agreement_of_the_functionals": {"shifts_whose_sign_they_agree_on": 6, "shifts_whose_sign_they_disagree_on": 0, "other_shifts_within_0.1_eV_of_zero_in_one_or_more": 1, "their_mean_span": "0.08 eV, or 8% of the shifts' mean size"}, "clean_face's_top_atoms'_binding_energies_in_r²SCAN_eV": ["O bonded to H and Si, 0.3 Å deep: 538.52", "O bonded to 2 Si, 1.3 Å deep: 538.13", "O bonded to 2 Si, 1.9 Å deep: 538.04", "O bonded to 2 Si, 2.9 Å deep: 537.98"], "structure": {"about": "In Å, with z along the outward normal. The atoms with lines are numbered, and the rest of the species and the slab's nearest atoms follow.", "cell_ang": [[12.857, 0.0, 0.0], [-2.052, 12.692, 0.0], [0.0, 0.0, 22.0]], "atoms": ["Ga1 0.00 0.00 0.00", "O2 -0.05 1.79 0.30", "C3 0.24 -1.47 1.26", "C4 -0.41 -2.76 0.76", "O5 1.90 -0.05 -1.03", "O6 -1.26 -0.18 -1.29", "H 0.07 -3.12 -0.15", "H -0.32 -3.56 1.50", "H -1.47 -2.62 0.55", "H -0.19 -1.16 2.21", "H 1.31 -1.61 1.44", "H 0.45 2.12 1.05", "H 2.23 -0.96 -1.00", "Si -1.52 -0.82 -2.72", "H -1.15 2.77 -0.42", "Si 2.27 0.78 -2.44", "O 0.96 1.64 -2.75", "O -1.03 0.23 -3.87", "O 2.51 -0.36 -3.56", "O -1.81 3.34 -0.89", "O -0.68 -2.20 -2.90", "O 2.47 -3.22 -1.32", "O -3.06 -1.25 -3.00", "O 3.56 1.74 -2.28", "O 0.67 -4.37 -2.96", "O -1.85 -4.56 -2.29", "Si -0.80 -3.77 -3.23", "Si -0.24 1.64 -3.85", "H 3.37 -3.30 -0.98", "Si 2.22 -3.99 -2.75", "O 4.68 -1.55 -2.73"]}, "run_times": ["the ground state of a slab in VASP, in PBEsol and then r²SCAN and then HSE06, with its answer to a field (121 atoms): 1,654 s on 16 vCPUs (Intel Xeon).", "a core hole of a slab in VASP, in PBEsol and then r²SCAN and then HSE06, 6 runs (121 atoms): 545 to 889 s each on 16 vCPUs (AMD EPYC, Intel Xeon)."]}